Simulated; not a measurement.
{"formula": "TiSi2O6", "space_group": "C2/c", "property": "lattice thermal conductivity", "of": {"temperature_K": 600}, "method": {"name": "the phonons' Boltzmann equation with three-phonon, four-phonon and isotope scattering, and wave-like tunnelling between branches, on forces from r²SCAN", "program": "The DFT code, phono3py 4.13 and FourPhonon 1.3, with our own scripts for the force constants", "known_error": "In our test of r²SCAN near 300 K on 44 crystals that are bonded in three dimensions, it lay typically 13% above single crystals' measured values and 50% above polycrystals', and one in ten was off by a factor of 2."}, "notes": ["The crystal is taken as perfectly ordered, and any mixing of its elements on one kind of site, as in a solid solution, would usually lower the conductivity, and greatly if their masses differ widely.", "The conductivity is a mean over directions, for the perfect lattice as it is at 0 K, whether or not that survives to this temperature.", "The force constants were fitted to the forces in 78 randomly displaced supercells, with Born charges found by perturbation theory with r²SCAN.", "The strongest bonds set the cubic forces' share, which says little of a loosely held atom.", "The carriers' medians are weighted by the heat that each mode carries, and that of the free path needn't be the product of the other two. These medians follow whichever modes still carry the heat, so more scattering can raise them.", "Branches are counted from the lowest at each wavevector.", "The phonons' mesh has 350 wavevectors, and a listed mode's share of the heat is that of all its equivalent wavevectors together. The modes nearest Γ also stand for the longer waves that the mesh misses, so their shares, and those of the lowest frequencies, depend on the mesh. The four-phonon rates are sampled at random, so the lifetime and share of a mode that is scattered mostly that way can be far off.", "Tunnelling between branches is in the conductivity, and is left out of the shares of the heat and of the medians.", "The grains' walls are taken to scatter every phonon. The values by axis within one grain have the bulk crystal's tunnelling.", "An element's sites are numbered in the order in which the structure lists them.", "Wavevectors q are in the reciprocal axes of the conventional cell.", "The remaining notes are on the crystal's structure and ground state.", "In a wide-gap oxide of Ti, V, Nb, Ta, Mo or W, the gap in r²SCAN is typically 0 to 15% below the measured edge of absorption, by our tests."], "structure": {"cell": {"a": 9.615, "b": 8.729, "c": 5.312, "beta": 109.93}, "sites": [["Ti", "4e", 0, 0.1083, 0.25], ["Si", "8f", 0.2017, 0.4164, 0.2499], ["O", "8f", 0.1166, 0.0697, 0.6332], ["O", "8f", 0.1397, 0.2422, 0.2226], ["O", "8f", 0.1419, 0.4931, 0.9574]], "relaxed_in": "r²SCAN", "starting_structure": "a calculated one from the Materials Project"}, "values": {"conductivity_W_per_m_K": 5.2, "conductivity_by_axis_W_per_m_K": {"a": 4.5, "b": 4.5, "c": 6.7}, "isotopically_pure_conductivity_W_per_m_K": 5.2, "conductivity_in_100_nm_grains_W_per_m_K": 4.3, "conductivity_by_axis_within_one_100_nm_grain_W_per_m_K": {"a": 3.5, "b": 3.6, "c": 5.8}, "frequency_below_which_heat_is_carried_in_100_nm_grains_cm-1": {"50%": 123, "90%": 556}, "percent_of_heat_by_the_lowest_three_branches_in_100_nm_grains": 52, "lattice_thermal_diffusivity_mm2_per_s": 1.7, "isochoric_heat_capacity_MJ_per_m3_K": 3.05, "heat_carriers": {"median_free_path_nm": 11, "median_speed_km_per_s": 3.9, "median_lifetime_ps": 3.0, "percent_of_heat_capacity_that_carries_half_the_heat": 1.2}, "frequency_below_which_heat_is_carried_cm-1": {"50%": 95, "90%": 444}, "percent_of_heat_by_frequency_cm-1": {"0 to 100": 54, "100 to 200": 18, "200 to 300": 13, "300 to 400": 4, "400 to 500": 2, "500 to 600": 2, "600 to 700": 1, "700 to 800": 2, "over 800": 4}, "percent_of_heat_by_branch": {"1": 23, "2": 24, "3": 14, "4": 3, "5": 2, "6": 3, "7 to 54": 31}, "modes_that_carry_the_most_heat": [{"branch": 3, "at": "q = (1/5, 0, 0)", "equivalent_wavevectors": 2, "frequency_cm-1": 60, "speed_km_per_s": 7.8, "lifetime_ps": 14, "percent_of_heat": 3.4}, {"branch": 2, "at": "q = (1/5, 1/5, 0)", "equivalent_wavevectors": 4, "frequency_cm-1": 48, "speed_km_per_s": 4.4, "lifetime_ps": 19, "percent_of_heat": 2.8}, {"branch": 1, "at": "q = (0, 1/5, 0)", "equivalent_wavevectors": 2, "frequency_cm-1": 33, "speed_km_per_s": 3.9, "lifetime_ps": 42, "percent_of_heat": 2.8}, {"branch": 1, "at": "q = (0, 0, 1/7)", "equivalent_wavevectors": 2, "frequency_cm-1": 43, "speed_km_per_s": 4.5, "lifetime_ps": 25, "percent_of_heat": 2.7}, {"branch": 3, "at": "q = (0, 1/5, 0)", "equivalent_wavevectors": 2, "frequency_cm-1": 59, "speed_km_per_s": 7.4, "lifetime_ps": 10, "percent_of_heat": 2.5}, {"branch": 2, "at": "q = (0, 0, 1/7)", "equivalent_wavevectors": 2, "frequency_cm-1": 44, "speed_km_per_s": 4.6, "lifetime_ps": 20, "percent_of_heat": 2.3}, {"branch": 1, "at": "q = (1/5, 0, 0)", "equivalent_wavevectors": 2, "frequency_cm-1": 31, "speed_km_per_s": 4.2, "lifetime_ps": 31, "percent_of_heat": 2.2}, {"branch": 1, "at": "q = (1/5, 1/5, 0)", "equivalent_wavevectors": 4, "frequency_cm-1": 46, "speed_km_per_s": 4.1, "lifetime_ps": 15, "percent_of_heat": 1.9}], "heat_capacity_weighted_anharmonic_linewidth_percent_of_frequency": 2.7, "cubic_forces_at_classical_thermal_displacements_percent_of_harmonic": 18, "four_phonon_percent_of_heat_carrying_phonons_scattering": 19, "tunnelling_percent_of_conductivity": 15}, "ground_state": {"method": "r²SCAN", "program": "dft", "energy_above_hull_meV_per_atom": 24, "magnetic_order": "none"}, "notes_on_the_results": {"notes": ["The conductivity would be 24% higher without four-phonon scattering, and 1% lower in the relaxation-time approximation.", "Our own correction for the longest sound waves, which phono3py's mesh samples poorly, gives 12% of the conductivity.", "Tunnelling isn't calculated again for the mean values without four-phonon scattering, with one isotope of each element and in grains, but is held at 0.77 W/(m K).", "By the fitted force constants, the lowest optical mode at Γ is 114 cm⁻¹, with 86% of its kinetic energy on O (66% on O3 and 18% on O2); and the lowest mode of the waves that double the cell, at q = (1/2, 1/2, 1/2), is 59 cm⁻¹, with 58% of its kinetic energy on O (31% on O2 and 18% on O3), 25% on Ti and 17% on Si.", "A separate calculation of its harmonic spectrum, by frozen waves, found no imaginary mode at its own wavevectors."]}, "run_times": {"this_property": ["Drawing of randomly displaced supercells: 2 s on 4 vCPUs (AMD EPYC).", "r²SCAN single point, 62 runs: from 6 s (54 atoms, 2×2×2 k-mesh) to 21 s (90 atoms, 2×2×2 k-mesh) on 16 vCPUs, summing to 12 min.", "r²SCAN single point, 20 runs: from 13 s (54 atoms, 6 k-points) to 23 s (72 atoms, 4 k-points) on 4 vCPUs (AMD EPYC), summing to 5.6 min.", "r²SCAN DFPT permittivity and Born charges with their ground state (18 atoms, 48 k-points, further k-points of its own for the field's response): 3 s on one H100 GPU.", "phono3py and FourPhonon, phonon Boltzmann transport with three-phonon scattering and randomly sampled four-phonon processes, after a fit of force constants to given forces (18 atoms, 350 three-phonon q-points): 4.0 min on 16 vCPUs (Intel Xeon).", "Together these used 4.7 vCPU-hours and 3 s of an H100."]}}